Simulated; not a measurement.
{"material": "amorphous SiO₂/largely crystalline HfO₂ with an oxide layer of 75% Pa and 25% B", "family": "dipole layers between amorphous silica and largely crystalline hafnia", "design": {"dopant": "B", "codopant": "Pa", "share": 75}, "added_cations_1e14_per_cm2": {"B": 1.81, "Pa": 5.44}, "method": "Learned potentials made this structure. NEP89 quenched the two films, and PET-MAD relaxed them, and then, with every mass set to 25 u, melted the middle of the stack at 5000 K, held it at 3200 K for 4.5 ps, cooled it to 1400 K in 9 ps and then to 100 K, and relaxed it. r²SCAN at 500 eV (PAW, Γ point, dipole correction) then relaxed it for up to 12 steps, towards 0.12 eV/Å. Atoms tagged 0 stayed where the potentials put them, and those tagged 2 moved as one body. The undoped stacks' and crystalline oxides' values were calculated beforehand in the DFT code, with the same PAW files. A threshold shift is the vacuum step of a blank, which is the same stack with a layer of HfO₂, less this stack's.", "check_against_measurements": "This method missed its check: for six elements, differences between mean shifts were 0.32 V off, where 0.25 was allowed and predicting no change gives 0.44. That supports a large change's direction, and not its size. The other quantities are unchecked. No measured shift was compared for B. No measured shift was compared for Pa.", "limits": "There is no silicon channel, gate metal or fixed charge, and the layer was put at the interface by hand. The potentials have no explicit long-range electrostatics. PET-MAD's energies favour large dipoles more than r²SCAN's do, so it probably exaggerates differences between layers. The slab's free faces can set its gap. The melt's height is fixed by an assumed volume for each oxide, which the added thickness mostly repeats.", "note": "This is one small glass. Its step scatters from glass to glass by 0.6 to 1.2 V, depending on the layer, so only the mean of many is a prediction. A state's shares are as the DFT code divides it among the atoms, and another division would give other shares.", "zero_of_the_shifts": "The blank only adds HfO₂ to HfO₂, which should shift nothing, yet its vacuum step lies 0.26 ± 0.05 V from that of the stack with no layer, for an unknown cause. So the zero of these shifts is unsure by about that much, and those from the blank were mostly more negative than the measured ones. This layer's mean shift is negative from the blank and positive from the stack with no layer, so the calculation doesn't show which way it moves a threshold.", "threshold_shift_of_all_cells_V": {"mean": -0.244, "standard_error": 0.064, "cells": 126, "mean_from_the_stack_with_no_layer": 0.022}, "r2SCAN": {"vacuum_step_hafnia_less_silica_eV": -1.032, "slab_gap_eV": 2.598, "highest_filled_state_shares": {"Si": 0.0, "O": 0.95, "Hf": 0.04, "Pa": 0.0, "B": 0.0}, "lowest_empty_state_shares": {"Si": 0.0, "O": 0.11, "Hf": 0.0, "Pa": 0.89, "B": 0.0}, "threshold_shift_V": -0.448, "largest_force_left_eV_per_angstrom": 0.086, "dopants": {"B": {"effective_coordination_number": 2.98, "oxygen_bond_angstrom": 1.37, "share_of_its_oxygens_on_Si": 0.0, "share_of_its_oxygens_on_Hf": 0.83}, "Pa": {"effective_coordination_number": 5.21, "oxygen_bond_angstrom": 2.167, "share_of_its_oxygens_on_Si": 0.33, "share_of_its_oxygens_on_Hf": 0.42}}, "Si_O_Si_bridges": 43, "oxygens_on_one_Si": 10, "O_O_bonds": 0}, "structure_from_the_learned_potentials": {"cell_angstrom": [10.5, 10.5, 30.0], "elements": "Si O Si O O O O O O Si O O Si O O O Si O O O Si O O O Si O O O O O Si O Si Si Si Si Si Si O O O O O Si Si O O O Si O O Si O Si Si O O Si O Si O O O O Si O O O O O Si O O Hf O O O O O O O O Hf Hf O Hf O O Hf O O O O O O O O O Hf Hf Hf Hf Hf Hf Hf O Hf O O O O O Hf Hf Hf Hf O O O Hf O O O Hf O O O Hf O O O O O Hf Hf O O O O Hf O Hf O O O O O O O O Pa O O O Pa B Pa B Pa O O O O Pa O O O O O Pa", "tags": "00101001100001000111111100000101000011100011011011010110011001000110111021122122111211212121211222121211122111121121221122221122221212211212122111111111111111111111111111", "positions_angstrom": [[4.132, 8.754, 6.2], [2.688, 8.373, 5.498], [2.002, 1.425, 12.721], [7.721, 10.191, 6.561], [8.592, 6.101, 14.57], [3.812, 10.216, 6.807], [1.936, 1.716, 6.318], [4.702, 0.261, 10.408], [5.918, 7.712, 10.597], [5.612, 3.394, 6.911], [0.353, 2.418, 8.408], [10.269, 0.332, 6.914], [8.254, 7.881, 8.735], [9.339, 2.912, 10.574], [8.756, 3.938, 8.17], [3.432, 5.638, 8.618], [9.342, 2.672, 9.001], [4.202, 2.844, 10.504], [5.254, 5.226, 10.437], [8.333, 2.123, 12.9], [4.814, 6.661, 11.018], [6.795, 3.202, 10.96], [4.721, 6.486, 12.625], [1.308, 6.513, 10.312], [0.407, 1.832, 6.869], [3.043, 1.366, 8.587], [9.001, 9.326, 8.718], [4.945, 4.82, 6.488], [0.233, 7.231, 5.819], [1.803, 8.288, 12.321], [9.237, 6.753, 6.258], [3.562, 7.451, 10.334], [8.638, 3.799, 6.543], [2.546, 6.866, 9.243], [3.883, 5.871, 7.063], [1.753, 7.31, 6.345], [1.318, 6.773, 11.938], [9.619, 1.436, 13.651], [2.353, 1.194, 11.156], [9.83, 2.774, 6.042], [2.514, 5.866, 6.168], [5.71, 3.415, 8.516], [5.749, 4.117, 13.984], [5.365, 10.35, 11.849], [7.04, 8.724, 6.342], [9.838, 1.978, 15.133], [10.048, 1.249, 18.417], [8.46, 1.379, 8.523], [5.507, 3.687, 10.101], [4.354, 9.288, 12.592], [4.424, 7.41, 7.088], [2.904, 9.046, 13.287], [5.634, 8.903, 5.537], [9.515, 5.472, 13.382], [8.221, 3.23, 11.711], [9.16, 6.843, 7.881], [8.917, 5.226, 5.83], [3.576, 1.402, 10.124], [10.303, 6.724, 12.638], [3.354, 1.25, 7.019], [6.888, 8.104, 7.863], [2.183, 5.666, 12.76], [7.098, 3.296, 6.246], [4.581, 2.198, 6.507], [8.854, 0.055, 7.673], [5.449, 1.183, 12.765], [9.418, 10.306, 13.746], [1.863, 7.658, 7.965], [7.369, 7.464, 12.841], [8.317, 7.629, 10.333], [7.211, 8.17, 11.416], [8.114, 7.74, 5.595], [9.137, 1.522, 24.448], [6.918, 1.364, 18.876], [8.089, 10.103, 19.091], [6.328, 1.52, 24.498], [9.138, 5.024, 24.446], [1.163, 10.112, 19.663], [1.398, 3.271, 22.687], [3.893, 8.521, 24.449], [7.964, 1.498, 20.773], [8.449, 4.985, 20.817], [9.172, 2.228, 16.971], [10.432, 10.269, 24.075], [3.619, 3.346, 15.792], [3.984, 3.357, 20.409], [3.888, 1.527, 24.444], [0.039, 1.592, 20.861], [7.765, 1.522, 22.975], [5.03, 5.119, 19.541], [3.929, 6.77, 22.489], [1.544, 4.82, 16.579], [9.144, 8.523, 24.449], [3.179, 6.502, 18.245], [6.635, 5.633, 16.395], [3.885, 5.025, 24.45], [6.327, 5.02, 24.499], [3.923, 3.278, 22.489], [6.484, 9.7, 16.384], [5.182, 6.771, 24.075], [3.844, 7.8, 16.46], [2.516, 5.022, 22.973], [9.245, 3.125, 20.327], [9.177, 6.818, 20.359], [3.863, 6.771, 20.249], [6.648, 3.272, 22.686], [10.435, 6.771, 24.071], [8.069, 3.032, 18.627], [2.252, 0.031, 13.537], [4.059, 5.893, 15.624], [2.74, 1.812, 20.766], [9.174, 3.27, 22.492], [1.564, 5.108, 18.526], [1.465, 1.693, 19.195], [7.765, 5.022, 22.975], [6.639, 8.608, 19.243], [9.177, 10.27, 22.491], [1.078, 5.022, 24.496], [5.268, 8.074, 20.463], [9.583, 10.376, 20.396], [1.078, 1.52, 24.502], [6.334, 8.523, 24.501], [6.651, 10.27, 22.683], [5.177, 3.272, 24.073], [9.309, 4.308, 16.773], [5.808, 10.284, 18.219], [6.653, 6.773, 22.688], [5.185, 10.27, 24.073], [1.401, 10.272, 22.687], [3.928, 10.268, 22.492], [10.437, 6.238, 18.854], [9.178, 6.773, 22.489], [0.742, 9.958, 16.179], [2.52, 8.523, 22.975], [2.514, 1.522, 22.976], [7.888, 7.026, 18.746], [0.044, 8.42, 20.6], [1.404, 6.773, 22.681], [0.467, 3.578, 19.278], [10.428, 3.27, 24.075], [8.0, 8.432, 20.901], [7.769, 8.522, 22.976], [1.084, 8.52, 24.498], [0.139, 4.532, 14.06], [5.151, 0.369, 15.429], [6.88, 9.762, 11.636], [5.535, 8.193, 15.113], [8.536, 4.686, 12.353], [5.602, 8.014, 17.518], [5.426, 2.331, 19.67], [10.179, 8.728, 14.901], [2.751, 9.231, 17.213], [5.89, 2.935, 16.784], [2.857, 2.606, 13.455], [4.851, 4.494, 17.398], [1.305, 8.903, 20.256], [2.21, 4.558, 14.61], [1.881, 10.247, 16.963], [5.142, 2.227, 14.598], [2.647, 5.112, 20.755], [2.094, 0.994, 17.438], [2.442, 8.272, 20.662], [2.827, 8.237, 14.677], [8.75, 6.192, 16.852], [0.148, 7.176, 16.05], [7.643, 0.958, 16.756], [0.428, 1.759, 12.763], [3.006, 3.491, 18.591], [8.28, 8.564, 16.05], [6.081, 6.328, 14.255]]}, "structure_after_r2SCAN": {"cell_angstrom": [10.5, 10.5, 30.0], "elements": "Si O Si O O O O O O Si O O Si O O O Si O O O Si O O O Si O O O O O Si O Si Si Si Si Si Si O O O O O Si Si O O O Si O O Si O Si Si O O Si O Si O O O O Si O O O O O Si O O Hf O O O O O O O O Hf Hf O Hf O O Hf O O O O O O O O O Hf Hf Hf Hf Hf Hf Hf O Hf O O O O O Hf Hf Hf Hf O O O Hf O O O Hf O O O Hf O O O O O Hf Hf O O O O Hf O Hf O O O O O O O O Pa O O O Pa B Pa B Pa O O O O Pa O O O O O Pa", "tags": "00101001100001000111111100000101000011100011011011010110011001000110111021122122111211212121211222121211122111121121221122221122221212211212122111111111111111111111111111", "positions_angstrom": [[4.132, 8.754, 6.2], [2.688, 8.373, 5.498], [1.987, 1.395, 12.649], [7.721, 10.191, 6.561], [8.565, 5.994, 14.493], [3.812, 10.216, 6.807], [1.936, 1.716, 6.318], [4.791, 0.32, 10.302], [5.932, 7.764, 10.583], [5.612, 3.394, 6.911], [0.353, 2.418, 8.408], [10.269, 0.332, 6.914], [8.254, 7.881, 8.735], [9.344, 2.923, 10.567], [8.756, 3.938, 8.17], [3.432, 5.638, 8.618], [9.342, 2.672, 9.001], [4.171, 2.899, 10.488], [5.308, 5.273, 10.362], [8.323, 2.146, 12.858], [4.844, 6.687, 10.972], [6.774, 3.203, 10.935], [4.786, 6.468, 12.571], [1.307, 6.511, 10.299], [0.407, 1.832, 6.869], [3.043, 1.366, 8.587], [9.001, 9.326, 8.718], [4.945, 4.82, 6.488], [0.233, 7.231, 5.819], [1.754, 8.346, 12.263], [9.237, 6.753, 6.258], [3.572, 7.462, 10.317], [8.638, 3.799, 6.543], [2.546, 6.866, 9.243], [3.883, 5.871, 7.063], [1.753, 7.31, 6.345], [1.314, 6.812, 11.909], [9.618, 1.393, 13.525], [2.421, 1.135, 11.122], [9.83, 2.774, 6.042], [2.514, 5.866, 6.168], [5.71, 3.415, 8.516], [5.759, 4.083, 13.927], [5.382, 10.375, 11.759], [7.04, 8.724, 6.342], [9.917, 1.926, 14.99], [10.009, 1.122, 18.23], [8.46, 1.379, 8.523], [5.496, 3.714, 10.08], [4.333, 9.314, 12.45], [4.424, 7.41, 7.088], [2.912, 9.069, 13.202], [5.634, 8.903, 5.537], [9.517, 5.435, 13.299], [8.199, 3.241, 11.663], [9.16, 6.843, 7.881], [8.917, 5.226, 5.83], [3.618, 1.428, 10.092], [10.295, 6.733, 12.611], [3.354, 1.25, 7.019], [6.888, 8.104, 7.863], [2.206, 5.753, 12.75], [7.098, 3.296, 6.246], [4.581, 2.198, 6.507], [8.854, 0.055, 7.673], [5.425, 1.208, 12.678], [9.324, 10.278, 13.615], [1.863, 7.658, 7.965], [7.405, 7.519, 12.837], [8.329, 7.629, 10.334], [7.233, 8.204, 11.405], [8.114, 7.74, 5.595], [9.094, 1.424, 24.248], [6.879, 1.317, 18.665], [8.04, 10.017, 18.885], [6.285, 1.422, 24.298], [9.095, 4.927, 24.245], [1.14, 10.025, 19.474], [1.355, 3.173, 22.486], [3.85, 8.423, 24.249], [7.91, 1.417, 20.561], [8.414, 4.894, 20.609], [9.164, 2.133, 16.797], [10.389, 10.171, 23.874], [3.647, 3.334, 15.7], [3.933, 3.28, 20.224], [3.845, 1.429, 24.244], [0.003, 1.493, 20.665], [7.722, 1.424, 22.775], [5.003, 5.071, 19.388], [3.886, 6.672, 22.289], [1.508, 4.817, 16.426], [9.1, 8.425, 24.248], [3.149, 6.422, 18.076], [6.638, 5.568, 16.332], [3.842, 4.927, 24.249], [6.284, 4.922, 24.299], [3.88, 3.18, 22.289], [6.47, 9.605, 16.232], [5.139, 6.674, 23.875], [3.794, 7.741, 16.349], [2.473, 4.925, 22.773], [9.218, 3.036, 20.15], [9.116, 6.739, 20.181], [3.848, 6.705, 20.086], [6.605, 3.174, 22.485], [10.392, 6.674, 23.87], [8.084, 2.945, 18.438], [2.28, 0.047, 13.512], [4.062, 5.829, 15.518], [2.724, 1.72, 20.546], [9.131, 3.172, 22.291], [1.546, 5.02, 18.398], [1.429, 1.576, 19.004], [7.722, 4.924, 22.774], [6.586, 8.547, 19.088], [9.134, 10.172, 22.291], [1.035, 4.924, 24.296], [5.225, 8.024, 20.32], [9.536, 10.283, 20.192], [1.034, 1.423, 24.302], [6.291, 8.425, 24.3], [6.608, 10.173, 22.483], [5.134, 3.174, 23.872], [9.268, 4.2, 16.552], [5.765, 10.238, 18.037], [6.61, 6.675, 22.488], [5.142, 10.172, 23.873], [1.358, 10.174, 22.486], [3.884, 10.17, 22.292], [10.336, 6.101, 18.628], [9.134, 6.675, 22.288], [0.69, 9.875, 15.943], [2.477, 8.425, 22.775], [2.471, 1.424, 22.775], [7.844, 6.97, 18.57], [0.002, 8.309, 20.35], [1.361, 6.676, 22.481], [0.437, 3.468, 19.072], [10.385, 3.172, 23.875], [7.956, 8.348, 20.711], [7.726, 8.424, 22.776], [1.041, 8.422, 24.298], [0.168, 4.47, 13.88], [5.189, 0.283, 15.255], [6.905, 9.799, 11.609], [5.533, 8.1, 15.003], [8.503, 4.719, 12.258], [5.53, 7.953, 17.402], [5.396, 2.373, 19.368], [10.068, 8.664, 14.704], [2.642, 9.134, 17.087], [5.924, 2.858, 16.605], [2.782, 2.619, 13.387], [4.866, 4.44, 17.268], [1.266, 8.807, 20.044], [2.223, 4.524, 14.511], [1.804, 10.156, 16.758], [5.148, 2.178, 14.538], [2.584, 5.028, 20.536], [2.028, 0.914, 17.217], [2.395, 8.171, 20.46], [2.886, 8.216, 14.555], [8.79, 6.091, 16.776], [0.081, 7.136, 15.83], [7.64, 0.874, 16.552], [0.402, 1.657, 12.59], [2.994, 3.452, 18.387], [8.248, 8.45, 15.909], [6.127, 6.259, 14.182]]}, "run_times": ["melt and quench of 2 cells with the learned potential PET-MAD, 64 runs (170 atoms): 2,174 to 5,826 s each on 4 vCPUs (AMD EPYC, Intel Xeon).", "r²SCAN relaxation, 128 runs (170 atoms): 224 to 2,794 s each on 16 vCPUs (AMD EPYC, Intel Xeon).", "HSE06 single point, 4 runs (170 atoms): 547 to 1,471 s each on 16 vCPUs (AMD EPYC, Intel Xeon)."]}